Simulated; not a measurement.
{"material": "amorphous SiO₂/largely crystalline HfO₂ with an oxide layer of 75% Al and 25% La", "family": "dipole layers between amorphous silica and largely crystalline hafnia", "design": {"dopant": "Al", "codopant": "La", "share": 25}, "added_cations_1e14_per_cm2": {"Al": 5.44, "La": 1.81}, "method": "Learned potentials made this structure. NEP89 quenched the two films, and PET-MAD relaxed them, and then, with every mass set to 25 u, melted the middle of the stack at 5000 K, held it at 3200 K for 4.5 ps, cooled it to 1400 K in 9 ps and then to 100 K, and relaxed it. r²SCAN at 500 eV (PAW, Γ point, dipole correction) then relaxed it for up to 12 steps, towards 0.12 eV/Å. Atoms tagged 0 stayed where the potentials put them, and those tagged 2 moved as one body. The undoped stacks' and crystalline oxides' values were calculated beforehand in the DFT code, with the same PAW files. A threshold shift is the vacuum step of a blank, which is the same stack with a layer of HfO₂, less this stack's.", "check_against_measurements": "This method missed its check: for six elements, differences between mean shifts were 0.32 V off, where 0.25 was allowed and predicting no change gives 0.44. That supports a large change's direction, and not its size. The other quantities are unchecked. Measured with Al alone, in other stacks: +40 mV for each 10¹⁴/cm² (Suarez-Segovia et al., IEEE Electron Device Letters), and +0.12 V for 0.56 nm of its oxide (Zheng et al., IEEE Transactions on Electron Devices, 2022).", "limits": "There is no silicon channel, gate metal or fixed charge, and the layer was put at the interface by hand. The potentials have no explicit long-range electrostatics. PET-MAD's energies favour large dipoles more than r²SCAN's do, so it probably exaggerates differences between layers. The slab's free faces can set its gap. The melt's height is fixed by an assumed volume for each oxide, which the added thickness mostly repeats.", "note": "This is one small glass. Its step scatters from glass to glass by 0.6 to 1.2 V, depending on the layer, so only the mean of many is a prediction. A state's shares are as the DFT code divides it among the atoms, and another division would give other shares.", "zero_of_the_shifts": "The blank only adds HfO₂ to HfO₂, which should shift nothing, yet its vacuum step lies 0.26 ± 0.05 V from that of the stack with no layer, for an unknown cause. So the zero of these shifts is unsure by about that much, and those from the blank were mostly more negative than the measured ones. This layer's mean shift is negative from the blank and positive from the stack with no layer, so the calculation doesn't show which way it moves a threshold.", "threshold_shift_of_all_cells_V": {"mean": -0.22, "standard_error": 0.081, "cells": 126, "mean_from_the_stack_with_no_layer": 0.052}, "r2SCAN": {"vacuum_step_hafnia_less_silica_eV": -0.836, "slab_gap_eV": 4.55, "highest_filled_state_shares": {"Si": 0.0, "O": 0.95, "Hf": 0.05, "Al": 0.0, "La": 0.0}, "lowest_empty_state_shares": {"Si": 0.0, "O": 0.39, "Hf": 0.61, "Al": 0.0, "La": 0.0}, "threshold_shift_V": -1.017, "largest_force_left_eV_per_angstrom": 0.904, "dopants": {"Al": {"effective_coordination_number": 4.08, "oxygen_bond_angstrom": 1.789, "share_of_its_oxygens_on_Si": 0.6, "share_of_its_oxygens_on_Hf": 0.35}, "La": {"effective_coordination_number": 5.9, "oxygen_bond_angstrom": 2.447, "share_of_its_oxygens_on_Si": 0.43, "share_of_its_oxygens_on_Hf": 0.57}}, "Si_O_Si_bridges": 40, "oxygens_on_one_Si": 16, "O_O_bonds": 0}, "structure_from_the_learned_potentials": {"cell_angstrom": [10.5, 10.5, 29.0], "elements": "Si Si Si O O O O O Si O O O O O O O O O Si O Si O O O Si O O O O O Si O Si O O Si Si O Si Si Si O O O Si O O O Si O O Si O Si Si O O O O O O O O Si O O O Si Si O Si Si Hf O O Hf Hf O Hf O O O O O O Hf O Hf O Hf Hf O O Hf Hf O O O O Hf O O Hf O O O O Hf Hf Hf O Hf O O O O O Hf O O O O O Hf O Hf Hf O Hf O O O Hf O Hf O O O O O Hf O O O Al Al Al Al O O O O La Al O O O O O O La O Al O", "tags": "10100011001001011011010010101011010110001111011001101101000110010101100012212221222112122222121212221112112111221111212111212122111122222121112111111111111111111111", "positions_angstrom": [[5.707, 5.153, 11.133], [5.356, 6.507, 6.061], [5.497, 1.6, 9.406], [4.18, 5.397, 5.9], [1.628, 4.806, 5.828], [1.114, 8.47, 7.995], [4.692, 2.488, 10.498], [5.591, 4.046, 12.243], [8.049, 5.33, 6.273], [6.78, 2.412, 8.726], [10.295, 1.961, 13.372], [6.089, 2.103, 6.209], [2.906, 4.525, 8.124], [3.154, 3.428, 12.575], [0.042, 10.028, 6.196], [0.38, 4.091, 11.954], [7.096, 5.853, 11.141], [6.75, 5.894, 5.468], [3.052, 5.578, 9.328], [5.706, 9.361, 12.43], [1.043, 8.726, 6.403], [5.444, 8.118, 10.004], [2.514, 9.02, 5.844], [9.442, 9.755, 8.529], [0.563, 1.841, 9.704], [4.476, 9.098, 7.747], [3.535, 9.644, 10.813], [7.927, 3.803, 6.781], [1.86, 9.895, 12.755], [8.487, 1.21, 6.978], [0.565, 4.556, 10.422], [1.681, 0.946, 10.472], [0.017, 8.71, 9.153], [9.823, 7.337, 15.72], [3.513, 2.834, 6.187], [2.307, 9.784, 14.327], [9.763, 2.87, 12.188], [0.571, 7.324, 5.742], [4.574, 1.642, 6.56], [4.758, 7.742, 8.581], [4.542, 2.757, 12.112], [9.781, 2.009, 10.74], [5.894, 0.209, 10.124], [6.029, 7.217, 15.866], [0.358, 5.767, 6.182], [1.137, 3.332, 9.55], [0.844, 9.05, 10.498], [5.62, 6.753, 7.644], [9.351, 6.058, 8.707], [1.775, 5.646, 10.311], [9.55, 4.978, 9.915], [4.083, 9.208, 6.166], [4.465, 5.324, 10.19], [10.01, 5.973, 14.757], [9.804, 0.37, 7.4], [9.593, 7.442, 9.481], [4.896, 7.964, 5.442], [0.142, 5.61, 7.802], [4.504, 1.344, 8.165], [8.391, 3.654, 12.503], [6.542, 4.668, 16.05], [0.369, 1.413, 8.105], [4.37, 0.25, 5.743], [5.766, 5.71, 15.141], [9.456, 5.36, 5.446], [1.061, 5.637, 14.438], [3.315, 7.041, 8.748], [1.99, 10.006, 11.153], [5.158, 9.474, 10.909], [8.207, 6.273, 7.593], [3.06, 4.377, 6.501], [7.349, 2.369, 7.19], [6.401, 7.129, 17.953], [9.854, 5.104, 23.502], [6.357, 7.911, 23.557], [9.768, 7.402, 18.233], [1.107, 9.062, 23.126], [9.856, 10.354, 23.503], [8.104, 3.811, 23.131], [8.13, 0.754, 17.775], [1.106, 7.592, 21.736], [1.104, 5.068, 21.544], [2.854, 5.104, 23.498], [2.809, 0.994, 19.903], [9.164, 9.83, 15.461], [2.856, 1.228, 22.028], [0.606, 8.899, 17.521], [8.108, 9.061, 23.131], [6.352, 2.661, 23.558], [6.355, 1.225, 22.033], [1.105, 3.812, 23.126], [8.103, 2.34, 21.744], [6.35, 3.619, 19.54], [2.856, 6.478, 22.028], [8.122, 4.746, 19.458], [4.614, 10.317, 21.545], [5.307, 8.684, 18.491], [2.856, 7.914, 23.553], [4.611, 5.068, 21.546], [4.606, 3.812, 23.128], [1.134, 3.482, 17.89], [2.862, 6.157, 19.878], [1.058, 10.06, 19.342], [8.106, 7.591, 21.742], [9.893, 8.896, 19.707], [8.201, 3.398, 17.846], [8.105, 5.065, 21.548], [2.546, 4.361, 14.236], [1.146, 4.912, 19.426], [6.203, 2.212, 18.008], [4.608, 7.592, 21.74], [9.853, 1.226, 22.03], [4.64, 6.074, 17.848], [1.887, 2.877, 15.245], [9.566, 2.022, 16.037], [6.388, 6.205, 19.852], [8.105, 10.316, 21.548], [8.201, 10.101, 19.4], [6.355, 5.102, 23.505], [9.795, 0.961, 19.815], [2.848, 3.654, 19.73], [1.132, 0.993, 17.935], [1.104, 10.317, 21.544], [9.972, 2.278, 18.168], [9.859, 7.913, 23.554], [4.471, 10.168, 19.424], [4.609, 9.062, 23.128], [1.103, 2.341, 21.736], [2.805, 2.291, 18.262], [0.971, 6.251, 17.903], [6.373, 0.743, 19.773], [9.842, 6.214, 19.918], [6.357, 6.475, 22.032], [4.606, 2.342, 21.738], [9.855, 6.477, 22.029], [6.356, 10.352, 23.506], [2.857, 10.354, 23.496], [6.771, 10.36, 14.813], [2.854, 2.664, 23.552], [7.95, 8.552, 18.115], [4.557, 4.827, 19.41], [2.758, 9.024, 19.185], [9.856, 2.663, 23.555], [4.506, 3.386, 17.828], [0.252, 9.102, 15.789], [7.939, 5.322, 12.711], [8.089, 0.727, 15.898], [5.351, 0.054, 13.781], [4.501, 0.933, 17.882], [5.06, 1.56, 12.987], [9.223, 4.698, 15.343], [1.833, 8.417, 15.103], [2.854, 7.502, 17.411], [8.001, 3.667, 16.068], [3.856, 10.062, 14.544], [9.178, 6.422, 13.376], [8.21, 6.052, 17.911], [1.176, 0.201, 15.132], [6.61, 5.97, 13.751], [9.882, 3.687, 19.687], [7.682, 8.264, 14.466], [4.185, 5.346, 14.89], [0.485, 1.836, 14.955], [6.957, 2.16, 16.046]]}, "structure_after_r2SCAN": {"cell_angstrom": [10.5, 10.5, 29.0], "elements": "Si Si Si O O O O O Si O O O O O O O O O Si O Si O O O Si O O O O O Si O Si O O Si Si O Si Si Si O O O Si O O O Si O O Si O Si Si O O O O O O O O Si O O O Si Si O Si Si Hf O O Hf Hf O Hf O O O O O O Hf O Hf O Hf Hf O O Hf Hf O O O O Hf O O Hf O O O O Hf Hf Hf O Hf O O O O O Hf O O O O O Hf O Hf Hf O Hf O O O Hf O Hf O O O O O Hf O O O Al Al Al Al O O O O La Al O O O O O O La O Al O", "tags": "10100011001001011011010010101011010110001111011001101101000110010101100012212221222112122222121212221112112111221111212111212122111122222121112111111111111111111111", "positions_angstrom": [[5.441, 5.115, 11.449], [5.356, 6.507, 6.061], [5.495, 1.604, 9.398], [4.18, 5.397, 5.9], [1.628, 4.806, 5.828], [1.114, 8.47, 7.995], [4.553, 2.41, 10.417], [5.346, 3.73, 12.305], [8.049, 5.33, 6.273], [6.78, 2.412, 8.726], [10.481, 2.018, 13.258], [6.089, 2.103, 6.209], [2.906, 4.525, 8.124], [2.824, 3.217, 12.355], [0.042, 10.028, 6.196], [0.325, 4.126, 11.92], [6.881, 5.31, 10.799], [6.75, 5.894, 5.468], [3.014, 5.586, 9.364], [5.517, 9.241, 12.372], [1.043, 8.726, 6.403], [5.498, 8.114, 9.966], [2.514, 9.02, 5.844], [9.442, 9.755, 8.529], [0.631, 1.864, 9.645], [4.476, 9.098, 7.747], [3.517, 9.588, 10.663], [7.927, 3.803, 6.781], [1.809, 10.063, 12.58], [8.487, 1.21, 6.978], [0.521, 4.596, 10.373], [1.802, 0.974, 10.296], [0.017, 8.71, 9.153], [9.225, 7.278, 15.317], [3.513, 2.834, 6.187], [1.937, 9.609, 14.113], [9.776, 2.794, 12.084], [0.571, 7.324, 5.742], [4.574, 1.642, 6.56], [4.758, 7.742, 8.581], [4.246, 2.565, 12.008], [9.849, 1.938, 10.672], [5.914, 0.209, 10.132], [5.53, 7.066, 15.189], [0.358, 5.767, 6.182], [1.124, 3.38, 9.525], [0.824, 9.089, 10.474], [5.62, 6.753, 7.644], [9.351, 6.058, 8.707], [1.637, 5.744, 10.228], [9.488, 4.958, 9.903], [4.083, 9.208, 6.166], [4.185, 5.332, 10.48], [9.506, 5.862, 14.478], [9.804, 0.37, 7.4], [9.602, 7.435, 9.492], [4.896, 7.964, 5.442], [0.142, 5.61, 7.802], [4.504, 1.344, 8.165], [8.326, 3.416, 12.349], [5.948, 4.501, 15.148], [0.369, 1.413, 8.105], [4.37, 0.25, 5.743], [5.137, 5.637, 14.439], [9.456, 5.36, 5.446], [0.55, 5.426, 14.351], [3.315, 7.041, 8.748], [2.017, 10.045, 11.002], [5.122, 9.459, 10.82], [8.207, 6.273, 7.593], [3.06, 4.377, 6.501], [7.349, 2.369, 7.19], [5.699, 7.106, 17.332], [9.14, 5.031, 22.895], [5.643, 7.838, 22.95], [9.069, 7.353, 17.67], [0.394, 8.989, 22.519], [9.142, 10.281, 22.896], [7.391, 3.738, 22.524], [7.641, 0.676, 17.252], [0.392, 7.519, 21.129], [0.39, 4.995, 20.937], [2.141, 5.031, 22.891], [2.1, 0.966, 19.249], [8.731, 9.809, 14.806], [2.142, 1.155, 21.421], [-0.025, 8.844, 17.01], [7.394, 8.988, 22.524], [5.639, 2.588, 22.951], [5.641, 1.152, 21.426], [0.391, 3.739, 22.519], [7.389, 2.267, 21.137], [5.64, 3.542, 18.968], [2.143, 6.405, 21.421], [7.393, 4.715, 18.863], [3.9, 10.244, 20.938], [4.485, 8.607, 17.804], [2.143, 7.841, 22.946], [3.897, 4.995, 20.939], [3.892, 3.739, 22.521], [0.331, 3.457, 17.339], [2.186, 6.106, 19.244], [0.377, 10.048, 18.747], [7.392, 7.518, 21.135], [9.209, 8.846, 19.132], [7.469, 3.347, 17.275], [7.391, 4.992, 20.941], [1.965, 4.108, 13.904], [0.424, 4.839, 18.838], [5.504, 2.139, 17.415], [3.894, 7.519, 21.133], [9.14, 1.153, 21.424], [4.006, 5.966, 17.182], [1.725, 2.64, 15.264], [9.008, 1.959, 15.536], [5.672, 6.163, 19.231], [7.391, 10.243, 20.941], [7.538, 10.022, 18.846], [5.641, 5.029, 22.898], [9.134, 0.899, 19.288], [2.166, 3.615, 19.006], [0.403, 0.984, 17.296], [0.39, 10.244, 20.937], [9.229, 2.237, 17.691], [9.145, 7.84, 22.947], [3.747, 10.142, 18.802], [3.895, 8.989, 22.522], [0.39, 2.268, 21.13], [2.113, 2.297, 17.484], [0.246, 6.194, 17.363], [5.676, 0.661, 19.126], [9.095, 6.156, 19.323], [5.643, 6.402, 21.425], [3.892, 2.269, 21.131], [9.141, 6.404, 21.422], [5.642, 10.279, 22.9], [2.143, 10.281, 22.889], [6.262, 10.111, 14.723], [2.14, 2.591, 22.945], [7.222, 8.513, 17.562], [3.879, 4.755, 18.789], [2.054, 8.983, 18.689], [9.142, 2.59, 22.948], [3.89, 3.346, 17.17], [-0.277, 8.993, 15.274], [7.812, 5.064, 12.253], [7.602, 0.622, 15.438], [4.856, -0.172, 13.733], [3.797, 0.891, 17.249], [4.504, 1.233, 12.826], [8.624, 4.636, 14.968], [1.209, 8.211, 14.543], [2.2, 7.414, 16.984], [7.368, 3.538, 15.48], [3.467, 9.643, 14.548], [8.783, 6.294, 13.019], [7.488, 6.009, 17.299], [0.838, 0.024, 14.927], [5.899, 5.956, 12.905], [9.127, 3.641, 19.172], [7.235, 8.227, 13.869], [3.551, 5.318, 14.228], [0.197, 1.67, 14.946], [6.384, 2.016, 15.496]]}, "run_times": ["melt and quench of 2 cells with the learned potential PET-MAD, 64 runs (164 atoms): 3,128 to 5,920 s each on 4 vCPUs (AMD EPYC).", "r²SCAN relaxation, 128 runs (164 atoms): 128 to 1,549 s each on 16 vCPUs (AMD EPYC, Intel Xeon).", "HSE06 single point, 4 runs (164 atoms): 584 to 747 s each on 16 vCPUs (Intel Xeon)."]}